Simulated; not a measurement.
{"formula": "Cs2KAs", "space_group": "P6_3/mmc", "property": "effective masses", "method": {"name": "r²SCAN+rVV10 without spin–orbit coupling or phonons, as the bare bands' conductivity masses, averaged over each edge's carriers at 300 K", "program": "The DFT code and BoltzTraP2 26.3.1"}, "notes": ["A carrier's mass is the harmonic mean over directions.", "The distance to the next band is the least at one k-point, among the states within 0.1 eV of the edge."], "caution": "Some of these results are doubtful; see the notes after them.", "values": {"electron_mass_mₑ": 0.22, "electron_density_of_states_mass_mₑ": 0.21, "effective_density_of_conduction_states_at_300_K_per_cm3": 2.4e+18, "conduction_bottom_at": "Γ", "distance_to_the_next_conduction_band_eV": 1.5, "hole_mass_mₑ": 2.1, "hole_masses_by_direction_mₑ": {"in the ab plane": 2.2, "along c": 1.8}, "hole_density_of_states_mass_mₑ": 4.1, "effective_density_of_valence_states_at_300_K_per_cm3": 2.1e+20, "valence_top_at": "M", "distance_to_the_next_valence_band_eV": 0.06}, "structure": {"cell": {"a": 5.879, "c": 11.448}, "sites": [["Cs", "4f", "1/3", "2/3", 0.5843], ["K", "2b", 0, 0, 0.25], ["As", "2c", "1/3", "2/3", 0.25]], "relaxed_in": "r²SCAN+rVV10", "starting_structure": "a calculated one, made by putting other elements into a structure from the Materials Project or the Crystallography Open Database and relaxing it with the learned potential PET-OMat"}, "ground_state": {"method": "r²SCAN+rVV10", "program": "dft", "energy_above_hull_meV_per_atom": 0, "magnetic_order": "none"}, "notes_on_the_results": {"notes": ["The gap of these bands, 0.38 eV, is well under HSE06's with spin–orbit coupling, 0.67, so a light band's mass is probably too light.", "The remaining notes are on the crystal's structure and ground state.", "In r²SCAN+rVV10, a gap as narrow as this crystal's is often half the real one, or less."], "on_the_method": {"known_error": "These bands' gap is far from HSE06's, which our tests don't cover, and a light band's mass can then be off by a factor of two or more."}}, "run_times": {"this_property": ["r²SCAN+rVV10 single point with band energies, 2 runs (8 atoms, 81 k-points): 13 s (bands at 24 k-points) and 13 s (bands at 13 k-points) on 4 vCPUs (Intel Xeon).", "r²SCAN+rVV10 single point with band energies, 4 runs (8 atoms, 81 k-points): from 8 s (bands at 320 k-points) to 19 s (bands at 127 k-points) on 16 vCPUs, summing to 54 s.", "BoltzTraP2, band interpolation and Boltzmann transport (8 atoms, 6 bands, 217 irreducible k-points): 15 s on 4 vCPUs (AMD EPYC).", "Together these used 17 vCPU-minutes."]}}